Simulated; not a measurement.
{"formula": "CaIrZnSn", "space_group": "C2/m", "property": "optical response and colour of a metal", "method": {"name": "r²SCAN", "program": "dft", "known_error": "In our tests on 21 metals, its reflectance near 633 nm missed the measured one by 4 percentage points in the median, but by 19 to 28 in copper, TiN and AuAl₂, and in an earlier test by 38 in VN."}, "notes": ["The spectrum is that of independent particles, without local fields or spin–orbit coupling. The free electrons' damping isn't calculated, but taken as 0.1 eV. The transitions between bands are smeared by 0.1 eV, and their lifetimes, which would smooth peaks and dips, are left out.", "A reflectance is a flat surface's at normal incidence, and the colour is that of its mirror reflection in daylight. They and ε are means over polarisations. The film is free-standing and has that mean ε, and the sunlight is AM1.5G. The sphere is far smaller than the wavelength, and a value for a range is a mean over photon energy.", "The lowest plasmon is taken as the first energy at which ε₁ rises through zero with an ε₂ under 2, or under 5 if that zero is sharp. The strongest peak of energy loss can lie far higher. Over 8 eV ε₁ often grazes zero, so the plasmon can be many eV wide, and another zero could have counted. Its energy hasn't been tested against measurement."], "structure": {"cell": {"a": 10.744, "b": 4.313, "c": 7.295, "beta": 90.58}, "sites": [["Ca", "4i", 0.0668, 0, 0.2646], ["Ir", "4i", 0.2129, 0, 0.751], ["Zn", "4i", 0.3216, 0, 0.446], ["Sn", "4i", 0.3578, 0, 0.0586]], "relaxed_in": "r²SCAN", "starting_structure": "a calculated one from the Open Quantum Materials Database"}, "values": {"unscreened_plasma_energy_of_free_electrons_eV": 4.42, "least_unscreened_plasma_energy_over_polarisations_eV": 2.72, "polarisation_of_plasmon_and_onset": "in the direction in which the crystal conducts best", "lowest_plasmon_eV": 13.43, "interband_onset_eV": null, "reflectance_percent": {"450 nm": 47, "550 nm": 47, "633 nm": 57, "650 nm": 58}, "permittivity_at_633_nm": {"ε1": -5.3, "ε2": 11}, "interband_ε2": {"0.5 eV": 49, "0.75 eV": 29, "1 eV": 27, "1.25 eV": 24, "1.5 eV": 23, "2 eV": 10, "3 eV": 9.6, "5 eV": 6.2}, "plasmonic_quality_−ε1/ε2_at_633_nm": 0.47, "colour_CIELAB": {"L*": 76, "a*": 5, "b*": 3, "C*": 6}, "sunlight_absorbed_by_an_opaque_piece_percent": 42, "daylight_through_a_10_nm_film_percent": 38, "width_of_hyperbolic_range_eV": 0.0, "absorption_of_a_small_sphere_in_water_um2_per_um3": {"400 to 700 nm": 22, "700 to 1350 nm": 5.8}, "mean_interband_ε2_from_800_to_2500_nm": 28}, "ground_state": {"method": "r²SCAN", "program": "dft", "energy_above_hull_meV_per_atom": 46, "magnetic_order": "none"}, "notes_on_the_results": {"notes": ["The free electrons' plasma energy is 4.42 eV (5.2 at 7° from c, 4.9 along b and 2.7 nearly perpendicular to the bc plane). The plasmon is given for light polarised in the direction in which the crystal conducts best. That polarisation's ε₁ first rises through zero at 3.38 eV, but with an ε₂ of 7.9 that is too damped to count as a plasmon. The lowest zero that is sharp, or has little loss, is the plasmon at 13.43 eV.", "For light polarised in the direction in which the crystal conducts best, the ε₂ of the transitions between bands is already over 1 at 0.3 eV, the lowest energy that is looked at, so no onset is given. A clear window, in which it stays under 1 just above the plasmon, is looked for only where the plasmon lies under 5 eV.", "At 633 nm, by axis, ε is −11 + 11i along b, −8.1 + 12i at 3° from c and 3.0 + 11i nearly perpendicular to the bc plane. Depending on the polarisation, the reflectance runs from 40 to 69%, a contrast of 29 points.", "The absorption of a small sphere of it in water has no strong, clear peak between 0.5 and 5 eV, but rises to 61 μm² per μm³ by 5 eV. The sphere's plasmon needs ε₁ near −3.5 and a small ε₂.", "From 0.51 eV to 3.80 eV, ε₁ is negative for one polarisation and positive for another, and that is the widest of several such stretches. But to count as hyperbolic it has to be larger in size than ε₂ in both, and no such range is 0.05 eV wide. Within that stretch it comes nearest at 2.22 eV, where ε is −4.9 + 9.8i along b and 5.4 + 11i along a."]}, "run_times": {"this_property": ["r²SCAN single point with independent-particle optics (8 atoms, 320 k-points, 80-point k-mesh for the optics, 124 bands, k·p interpolation between the k-points): 3.0 min on 4 vCPUs (Intel Xeon)."]}}